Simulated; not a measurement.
{"material": "amorphous Zn₆₂In₂₀Ga₁₃Sn₅ oxide", "family": "amorphous oxide semiconductors", "design": {"base": "Zn", "second": "In", "second_percent": 20, "third": "Ga", "third_percent": 13, "fourth": "Sn", "fourth_percent": 5}, "nominal_atomic_percent": {"Ga": 5.87, "In": 9.03, "O": 54.85, "Sn": 2.26, "Zn": 27.99}, "method": "One cell of this glass, which learned potentials quenched from the melt and DFT then relaxed. One cell's values scatter about the glass's. Springs kept the hot anions from pairing. So fast a quench leaves more disorder than a real glass has, and the composition may really crystallise or unmix. VASP then calculated the cells in r²SCAN+rVV10 at one k-point, without spin. A cell counts as relaxed if no force is over 0.15 eV/Å. A learned potential proposes how the ions follow a strain or a field, and directions in which it slides are pinned. That can leave one cell's modulus a fifth too high. The moduli are Voigt's averages, an upper bound. Neighbours are counted within 1.32 times the cation's usual distance to its three nearest anions, and their means are over the cations. The mean bond length averages each kind of bond's median. The formation energy is from the elements' crystals and molecules, whose runs had their own cutoff and k-meshes, with no correction. The electrons' responses are plain r²SCAN's. The spectrum is of independent electrons on a finer mesh, with the empty bands raised by HSE06's shift. Tauc's line is fitted where α is 30,000 to 200,000 per cm, and no gap is given where it ends well below the cells' lowest transitions. The index is at 633 nm, from ε∞ in a finite field, with that spectrum's dispersion.", "check_against_measurements": {"summary": "Against measurements on dense films and bulk glasses of oxides and oxynitrides, this method's mean error, and its root-mean-square error in a change, were: density 1% low and 5% (45 cases); Young's modulus 18% low and 21% (29 cases); index 1% high and 3% (34 cases); dielectric constant κ 3% low and 37% (76 cases); Tauc gap 13% low and 23% (31 cases, and 1 with no value). Over amorphous materials of all sorts, they were 1% high and 2% for 50 bond lengths, and 1% high and 13% for 53 coordination numbers. No formation energy or thermal conductivity was compared.", "properties": {"density": {"bar": "met", "least_change_taken_as_resolved": "12%"}, "Young's modulus": {"bar": "missed, with an error in a change of 21% (23% among films), against a bar of 11% and 64% for predicting no change", "least_change_taken_as_resolved": "26%"}, "refractive index": {"bar": "missed, with an error in a change of 4.1% among films, against a bar of 3.5% and 19% for predicting no change", "least_change_taken_as_resolved": "7%"}, "dielectric constant κ": {"bar": "missed, with an error in a change of 37% (45% among films), against a bar of 15% and 90% for predicting no change", "least_change_taken_as_resolved": "57%"}, "mean bond length": {"bar": "missed, with an error in a change of 2.7% among films, against a bar of 2% and 22% for predicting no change", "least_change_taken_as_resolved": "4%"}, "mean coordination number": {"bar": "missed, with an error in a change of 13% (15% among films), against a bar of 10% and 69% for predicting no change", "least_change_taken_as_resolved": "17%"}}}, "atoms_in_the_cell": {"Ga": 5, "In": 9, "O": 55, "Sn": 3, "Zn": 28}, "density_g_per_cm3": 5.94, "youngs_modulus_gpa": 106.178, "mean_coordination": 4.6, "mean_bond_length_angstrom": 2.021, "formation_energy_ev_per_atom": -1.682, "bulk_modulus_gpa": 100.962, "shear_modulus_gpa": 40.076, "failures": [], "structure_from_the_learned_potential": {"cubic_cell_side_angstrom": 10.784, "positions_angstrom": {"Ga": [[10.149, 10.234, 6.909], [2.903, 6.832, 4.576], [6.403, 1.067, 10.637], [8.024, 6.169, 1.711], [5.629, 8.636, 5.039]], "In": [[1.968, 1.501, 1.924], [6.25, 9.636, 8.453], [10.152, 4.079, 7.437], [3.129, 4.28, 7.159], [5.003, 2.664, 2.016], [6.405, 4.25, 7.638], [6.254, 5.608, 4.234], [1.651, 3.805, 4.246], [0.776, 8.878, 9.958]], "O": [[10.103, 10.187, 10.649], [1.109, 4.369, 0.444], [4.992, 2.936, 6.878], [5.083, 0.608, 9.425], [2.687, 2.42, 5.446], [5.821, 3.343, 3.929], [6.569, 1.15, 1.737], [3.065, 3.438, 2.488], [10.66, 8.826, 7.941], [8.881, 9.729, 5.669], [7.29, 7.817, 4.653], [9.006, 4.866, 0.841], [7.077, 5.069, 9.429], [1.226, 5.191, 7.234], [10.582, 3.539, 5.467], [5.088, 8.074, 9.405], [7.877, 1.876, 9.759], [8.128, 3.303, 6.863], [2.122, 7.701, 8.527], [0.502, 2.313, 3.116], [5.807, 10.332, 4.412], [1.3, 1.337, 10.617], [5.829, 3.246, 0.216], [2.012, 8.013, 5.746], [8.148, 4.772, 3.961], [2.405, 2.674, 8.257], [9.762, 0.807, 8.061], [4.544, 5.286, 8.355], [6.244, 5.946, 2.161], [3.838, 1.053, 1.069], [5.099, 8.858, 1.75], [0.184, 8.766, 3.501], [3.085, 0.006, 7.767], [7.429, 7.914, 8.019], [6.618, 0.456, 7.126], [8.504, 1.439, 4.336], [4.978, 8.644, 6.763], [7.092, 10.05, 10.421], [0.491, 5.143, 3.074], [9.451, 2.109, 1.11], [7.877, 7.466, 0.321], [2.558, 6.855, 2.748], [2.673, 9.372, 10.702], [6.478, 5.858, 6.321], [9.917, 6.032, 8.56], [3.878, 6.057, 0.441], [3.134, 5.108, 5.164], [10.302, 3.206, 9.3], [2.497, 10.614, 3.133], [0.345, 7.281, 0.391], [9.891, 6.85, 5.778], [9.237, 6.974, 2.82], [4.708, 7.239, 4.254], [0.633, 0.276, 5.787], [8.277, 9.846, 2.514]], "Sn": [[10.002, 1.339, 10.098], [0.581, 7.065, 7.227], [9.06, 8.616, 3.954]], "Zn": [[1.952, 1.32, 6.88], [7.994, 1.608, 7.827], [8.656, 9.257, 0.631], [8.505, 1.103, 2.398], [4.534, 7.007, 2.116], [5.165, 4.957, 10.288], [1.515, 3.19, 9.812], [3.44, 9.856, 1.68], [10.562, 5.59, 10.423], [6.25, 10.183, 2.55], [0.546, 7.186, 2.328], [1.46, 9.78, 4.455], [8.198, 6.692, 9.312], [4.455, 2.708, 4.991], [3.084, 8.937, 7.271], [7.365, 0.204, 5.347], [7.842, 3.158, 4.829], [8.072, 7.164, 6.403], [10.447, 3.729, 1.804], [4.685, 1.215, 7.633], [3.343, 7.53, 10.074], [3.145, 0.426, 9.946], [7.831, 3.651, 10.672], [6.12, 8.344, 0.207], [9.863, 5.461, 4.355], [5.448, 6.963, 7.772], [2.48, 5.142, 1.558], [10.426, 1.689, 4.762]]}}, "structure_relaxed_by_dft": {"cubic_cell_side_angstrom": 10.754, "positions_angstrom": {"Ga": [[10.112, 10.202, 6.891], [2.881, 6.809, 4.562], [6.369, 1.089, 10.606], [8.004, 6.132, 1.717], [5.602, 8.622, 5.02]], "In": [[1.969, 1.5, 1.91], [6.224, 9.618, 8.438], [10.124, 4.061, 7.414], [3.129, 4.27, 7.144], [4.998, 2.663, 2.012], [6.391, 4.236, 7.633], [6.236, 5.593, 4.227], [1.646, 3.778, 4.245], [0.768, 8.855, 9.931]], "O": [[10.067, 10.158, 10.607], [1.118, 4.341, 0.459], [4.984, 2.937, 6.852], [5.063, 0.608, 9.379], [2.677, 2.387, 5.432], [5.815, 3.338, 3.922], [6.551, 1.161, 1.744], [3.069, 3.428, 2.495], [10.63, 8.803, 7.927], [8.84, 9.699, 5.655], [7.26, 7.789, 4.63], [8.999, 4.839, 0.843], [7.07, 5.062, 9.413], [1.227, 5.164, 7.192], [10.553, 3.521, 5.453], [5.071, 8.052, 9.384], [7.863, 1.868, 9.718], [8.109, 3.308, 6.836], [2.113, 7.659, 8.505], [0.501, 2.293, 3.106], [5.757, 10.327, 4.396], [1.296, 1.319, 10.579], [5.816, 3.219, 0.196], [1.992, 7.991, 5.731], [8.132, 4.765, 3.912], [2.416, 2.663, 8.237], [9.753, 0.833, 8.026], [4.527, 5.276, 8.339], [6.213, 5.906, 2.148], [3.839, 1.051, 1.057], [5.084, 8.824, 1.757], [0.181, 8.772, 3.484], [3.054, 10.753, 7.756], [7.418, 7.914, 7.997], [6.591, 0.457, 7.1], [8.474, 1.436, 4.322], [4.966, 8.627, 6.753], [7.061, 10.025, 10.405], [0.513, 5.128, 3.073], [9.422, 2.103, 1.101], [7.858, 7.439, 0.331], [2.536, 6.868, 2.734], [2.661, 9.33, 10.675], [6.473, 5.833, 6.308], [9.895, 6.016, 8.525], [3.862, 6.028, 0.448], [3.136, 5.08, 5.147], [10.287, 3.218, 9.283], [2.499, 10.592, 3.126], [0.327, 7.253, 0.378], [9.87, 6.85, 5.752], [9.226, 6.959, 2.809], [4.688, 7.208, 4.246], [0.627, 0.271, 5.771], [8.244, 9.822, 2.512]], "Sn": [[9.976, 1.339, 10.063], [0.581, 7.039, 7.212], [9.033, 8.597, 3.941]], "Zn": [[1.917, 1.312, 6.873], [7.968, 1.607, 7.786], [8.628, 9.229, 0.631], [8.481, 1.1, 2.388], [4.515, 6.983, 2.115], [5.169, 4.958, 10.268], [1.534, 3.182, 9.79], [3.426, 9.817, 1.67], [10.536, 5.545, 10.39], [6.22, 10.166, 2.536], [0.537, 7.187, 2.311], [1.468, 9.759, 4.451], [8.189, 6.696, 9.289], [4.44, 2.693, 4.969], [3.072, 8.906, 7.251], [7.327, 0.209, 5.322], [7.807, 3.157, 4.808], [8.054, 7.149, 6.388], [10.413, 3.708, 1.818], [4.654, 1.214, 7.591], [3.329, 7.487, 10.044], [3.129, 0.41, 9.897], [7.829, 3.634, 10.64], [6.102, 8.307, 0.216], [9.84, 5.459, 4.339], [5.437, 6.944, 7.753], [2.461, 5.141, 1.581], [10.386, 1.67, 4.746]]}}, "run_times": ["melt and quench on the learned potential PET-MAD-S 1.6 (with VASP's single points, to correct its pressure), 6 runs (95 to 104 atoms): 2,352 to 4,916 s each on 16 vCPUs (AMD EPYC, Intel Xeon).", "r²SCAN+rVV10 relaxation in VASP, 6 runs (95 to 104 atoms): 966 to 3,895 s each on 16 vCPUs (AMD EPYC, Intel Xeon).", "r²SCAN response to a field in VASP, 4 runs (95 to 104 atoms): 1,446 to 5,814 s each on 16 vCPUs (AMD EPYC, Intel Xeon).", "r²SCAN+rVV10 force constants in VASP, 4 runs (95 to 104 atoms): 1,337 to 2,602 s each on 16 vCPUs (AMD EPYC, Intel Xeon).", "r²SCAN+rVV10 elastic constants in VASP, 6 runs (95 to 104 atoms): 2,094 to 3,909 s each on 16 vCPUs (AMD EPYC).", "HSE06 levels in VASP, 4 runs (95 to 104 atoms): 253 to 588 s each on 16 vCPUs (AMD EPYC, Intel Xeon).", "r²SCAN optical spectrum in VASP, 4 runs (95 to 104 atoms): 1,434 to 2,923 s each on 16 vCPUs (AMD EPYC, Intel Xeon).", "r²SCAN response to a field in VASP (again, by damped steps, as the Born charges had missed their sum rule) (104 atoms): 7,765 s on 16 vCPUs (AMD EPYC)."]}